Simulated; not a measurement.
{"series": "Core levels after adsorption of Ta(NtBu)(NEt2)3 on the metals, nitrides and oxides that meet in selective deposition", "what_changes": "the surface", "about": "These values are gathered from the members' own records, and the series may have further members that aren't given here. A pair of members is compared in the methods that have both. The methods disagree on it if two put it in opposite orders, each by more than any stated margin, and it's otherwise too close to tell if one is within that margin. Signs are counted likewise. A percentage is null where the mean size is within the margin. Agreement between methods doesn't show that they're right.", "quantities": [{"quantity": "Ta 4f7/2 binding energy from the Fermi level, in eV", "methods_and_checks": ["Plane-wave PAW DFT in VASP 6.6.1, as the difference of total energies with and without a core hole, corrected on a surface for the hole's periodic images. Each functional takes the same structure, which r²SCAN+rVV10 in our DFT code relaxed, mostly from a learned potential's proposal. Each element's binding energies are tied to one measured line, so the functionals' agreement on their size shows little, and it's their changes between members that test them. The runs have a frozen core, and on our test molecules r²SCAN's 2p shifts of Al, Si, P and S were on average 6 to 7% larger than all-electron PySCF's, by up to 0.6 eV, and some metals' were off by as large a share or more. A small shift whose initial- and final-state parts nearly cancel can be off by a larger one. A member with unlike atoms of an element gives the sort that its note names. Unless the quantity names an element, that atom can be of another element from one member to the next, as the one that binds comes first. Outside metals each face has its own zero, its vacuum level, so a change of binding energy between faces includes that of their potentials, and spectra wouldn't show it as it stands. Members can differ in their site and coverage, and their own records have the known errors."], "members": [{"member": "bare Ru(0001)", "note": "4f7/2 of Ta in Ta(NtBu)(NEt2)3, bonded to 4 N, and to Ru of the surface; its sort is unchecked against measurements", "r²SCAN": 23.52, "RPBE": 23.32, "PBEsol": 23.23}, {"member": "bare Mo(110)", "note": "4f7/2 of Ta in Ta(NtBu)(NEt2)3, bonded to 4 N, and to Mo of the surface; its sort is unchecked against measurements", "r²SCAN": 23.39, "RPBE": 23.24, "PBEsol": 23.17}], "agreement": {"margin": 0.1, "all methods": {"on_each_member's_sign": {"agree": 2, "disagree": 0}, "on_each_pair's_order": {"agree": 0, "disagree": 0, "too_close_to_tell": 1}}, "RPBE against r²SCAN": {"on_each_member's_sign": {"agree": 2, "disagree": 0}, "on_each_pair's_order": {"agree": 0, "disagree": 0, "too_close_to_tell": 1}, "mean_difference": -0.175, "mean_absolute_difference_as_percent_of_the_mean_size": 0.7, "mean_absolute_difference_in_changes_between_members_as_percent_of_their_mean_size": 38.5}, "PBEsol against r²SCAN": {"on_each_member's_sign": {"agree": 2, "disagree": 0}, "on_each_pair's_order": {"agree": 0, "disagree": 0, "too_close_to_tell": 1}, "mean_difference": -0.255, "mean_absolute_difference_as_percent_of_the_mean_size": 1.1, "mean_absolute_difference_in_changes_between_members_as_percent_of_their_mean_size": 53.8}}}, {"quantity": "shift from free Ta(NtBu)(NEt2)3's Ta bonded to 4 N, in eV", "methods_and_checks": ["Plane-wave PAW DFT in VASP 6.6.1, as the difference of total energies with and without a core hole, corrected on a surface for the hole's periodic images. Each functional takes the same structure, which r²SCAN+rVV10 in our DFT code relaxed, mostly from a learned potential's proposal. Each element's binding energies are tied to one measured line, so the functionals' agreement on their size shows little, and it's their changes between members that test them. The runs have a frozen core, and on our test molecules r²SCAN's 2p shifts of Al, Si, P and S were on average 6 to 7% larger than all-electron PySCF's, by up to 0.6 eV, and some metals' were off by as large a share or more. A small shift whose initial- and final-state parts nearly cancel can be off by a larger one. A member with unlike atoms of an element gives the sort that its note names. Unless the quantity names an element, that atom can be of another element from one member to the next, as the one that binds comes first. Outside metals each face has its own zero, its vacuum level, so a change of binding energy between faces includes that of their potentials, and spectra wouldn't show it as it stands. Members can differ in their site and coverage, and their own records have the known errors."], "members": [{"member": "bare Ru(0001)", "note": "4f7/2 of Ta in Ta(NtBu)(NEt2)3, bonded to 4 N, and to Ru of the surface; counted from free Ta(NtBu)(NEt2)3's Ta bonded to 4 N; its sort is unchecked against measurements", "r²SCAN": -0.26, "RPBE": -0.29, "PBEsol": -0.04}, {"member": "bare Mo(110)", "note": "4f7/2 of Ta in Ta(NtBu)(NEt2)3, bonded to 4 N, and to Mo of the surface; counted from free Ta(NtBu)(NEt2)3's Ta bonded to 4 N; its sort is unchecked against measurements", "r²SCAN": -0.81, "RPBE": -0.79, "PBEsol": -0.54}, {"member": "β-Si₃N₄(0001) with 6.0 NH₂ and 6.0 NH per nm²", "note": "4f7/2 of Ta in Ta(NtBu)(NEt2)3 (which has no bond to the surface), bonded to 4 N; counted from free Ta(NtBu)(NEt2)3's Ta bonded to 4 N; its sort is unchecked against measurements", "r²SCAN": -0.57, "HSE06": -0.57, "PBEsol": -0.61}], "agreement": {"margin": 0.1, "all methods": {"on_each_member's_sign": {"agree": 2, "disagree": 0, "too_close_to_tell": 1}, "on_each_pair's_order": {"agree": 2, "disagree": 0, "too_close_to_tell": 1}}, "PBEsol against r²SCAN": {"on_each_member's_sign": {"agree": 2, "disagree": 0, "too_close_to_tell": 1}, "on_each_pair's_order": {"agree": 2, "disagree": 0, "too_close_to_tell": 1}, "mean_difference": 0.15, "mean_absolute_difference_as_percent_of_the_mean_size": 32.3, "mean_absolute_difference_in_changes_between_members_as_percent_of_their_mean_size": 56.4}, "RPBE against r²SCAN": {"on_each_member's_sign": {"agree": 2, "disagree": 0}, "on_each_pair's_order": {"agree": 1, "disagree": 0}, "mean_difference": -0.005, "mean_absolute_difference_as_percent_of_the_mean_size": 4.7, "mean_absolute_difference_in_changes_between_members_as_percent_of_their_mean_size": 9.1}}}, {"quantity": "N 1s binding energy from the Fermi level, in eV", "methods_and_checks": ["Plane-wave PAW DFT in VASP 6.6.1, as the difference of total energies with and without a core hole, corrected on a surface for the hole's periodic images. Each functional takes the same structure, which r²SCAN+rVV10 in our DFT code relaxed, mostly from a learned potential's proposal. Each element's binding energies are tied to one measured line, so the functionals' agreement on their size shows little, and it's their changes between members that test them. The runs have a frozen core, and on our test molecules r²SCAN's 2p shifts of Al, Si, P and S were on average 6 to 7% larger than all-electron PySCF's, by up to 0.6 eV, and some metals' were off by as large a share or more. A small shift whose initial- and final-state parts nearly cancel can be off by a larger one. A member with unlike atoms of an element gives the sort that its note names. Unless the quantity names an element, that atom can be of another element from one member to the next, as the one that binds comes first. Outside metals each face has its own zero, its vacuum level, so a change of binding energy between faces includes that of their potentials, and spectra wouldn't show it as it stands. Members can differ in their site and coverage, and their own records have the known errors."], "members": [{"member": "bare Ru(0001)", "note": "1s of N in Ta(NtBu)(NEt2)3, bonded to C and Ta, and to Ru of the surface; its sort is unchecked against measurements", "r²SCAN": 396.68, "RPBE": 396.78, "PBEsol": 396.98}, {"member": "bare Mo(110)", "note": "1s of N in Ta(NtBu)(NEt2)3, bonded to C and Ta, and to Mo of the surface; its sort is unchecked against measurements", "r²SCAN": 396.87, "RPBE": 396.95, "PBEsol": 397.15}], "agreement": {"margin": 0.1, "all methods": {"on_each_member's_sign": {"agree": 2, "disagree": 0}, "on_each_pair's_order": {"agree": 1, "disagree": 0}}, "RPBE against r²SCAN": {"on_each_member's_sign": {"agree": 2, "disagree": 0}, "on_each_pair's_order": {"agree": 1, "disagree": 0}, "mean_difference": 0.09, "mean_absolute_difference_as_percent_of_the_mean_size": 0.0, "mean_absolute_difference_in_changes_between_members_as_percent_of_their_mean_size": 10.5}, "PBEsol against r²SCAN": {"on_each_member's_sign": {"agree": 2, "disagree": 0}, "on_each_pair's_order": {"agree": 1, "disagree": 0}, "mean_difference": 0.29, "mean_absolute_difference_as_percent_of_the_mean_size": 0.1, "mean_absolute_difference_in_changes_between_members_as_percent_of_their_mean_size": 10.5}}}, {"quantity": "shift from free Ta(NtBu)(NEt2)3's N bonded to C and Ta, in eV", "methods_and_checks": ["Plane-wave PAW DFT in VASP 6.6.1, as the difference of total energies with and without a core hole, corrected on a surface for the hole's periodic images. Each functional takes the same structure, which r²SCAN+rVV10 in our DFT code relaxed, mostly from a learned potential's proposal. Each element's binding energies are tied to one measured line, so the functionals' agreement on their size shows little, and it's their changes between members that test them. The runs have a frozen core, and on our test molecules r²SCAN's 2p shifts of Al, Si, P and S were on average 6 to 7% larger than all-electron PySCF's, by up to 0.6 eV, and some metals' were off by as large a share or more. A small shift whose initial- and final-state parts nearly cancel can be off by a larger one. A member with unlike atoms of an element gives the sort that its note names. Unless the quantity names an element, that atom can be of another element from one member to the next, as the one that binds comes first. Outside metals each face has its own zero, its vacuum level, so a change of binding energy between faces includes that of their potentials, and spectra wouldn't show it as it stands. Members can differ in their site and coverage, and their own records have the known errors."], "members": [{"member": "bare Ru(0001)", "note": "1s of N in Ta(NtBu)(NEt2)3, bonded to C and Ta, and to Ru of the surface; counted from free Ta(NtBu)(NEt2)3's N bonded to C and Ta; its sort is unchecked against measurements", "r²SCAN": 0.17, "RPBE": 0.17, "PBEsol": 0.37}, {"member": "bare Mo(110)", "note": "1s of N in Ta(NtBu)(NEt2)3, bonded to C and Ta, and to Mo of the surface; counted from free Ta(NtBu)(NEt2)3's N bonded to C and Ta; its sort is unchecked against measurements", "r²SCAN": -0.06, "RPBE": -0.08, "PBEsol": 0.1}, {"member": "β-Si₃N₄(0001) with 6.0 NH₂ and 6.0 NH per nm²", "note": "1s of N in Ta(NtBu)(NEt2)3 (which has no bond to the surface), bonded to C and Ta; counted from free Ta(NtBu)(NEt2)3's N bonded to C and Ta; its sort is unchecked against measurements", "r²SCAN": -0.69, "HSE06": -0.69, "PBEsol": -0.73}], "agreement": {"margin": 0.1, "all methods": {"on_each_member's_sign": {"agree": 2, "disagree": 0, "too_close_to_tell": 1}, "on_each_pair's_order": {"agree": 3, "disagree": 0}}, "PBEsol against r²SCAN": {"on_each_member's_sign": {"agree": 2, "disagree": 0, "too_close_to_tell": 1}, "on_each_pair's_order": {"agree": 3, "disagree": 0}, "mean_difference": 0.107, "mean_absolute_difference_as_percent_of_the_mean_size": 43.5, "mean_absolute_difference_in_changes_between_members_as_percent_of_their_mean_size": 27.9}, "RPBE against r²SCAN": {"on_each_member's_sign": {"agree": 1, "disagree": 0, "too_close_to_tell": 1}, "on_each_pair's_order": {"agree": 1, "disagree": 0}, "mean_difference": -0.01, "mean_absolute_difference_as_percent_of_the_mean_size": 8.7, "mean_absolute_difference_in_changes_between_members_as_percent_of_their_mean_size": 8.7}}}, {"quantity": "C 1s binding energy from the Fermi level, in eV", "methods_and_checks": ["Plane-wave PAW DFT in VASP 6.6.1, as the difference of total energies with and without a core hole, corrected on a surface for the hole's periodic images. Each functional takes the same structure, which r²SCAN+rVV10 in our DFT code relaxed, mostly from a learned potential's proposal. Each element's binding energies are tied to one measured line, so the functionals' agreement on their size shows little, and it's their changes between members that test them. The runs have a frozen core, and on our test molecules r²SCAN's 2p shifts of Al, Si, P and S were on average 6 to 7% larger than all-electron PySCF's, by up to 0.6 eV, and some metals' were off by as large a share or more. A small shift whose initial- and final-state parts nearly cancel can be off by a larger one. A member with unlike atoms of an element gives the sort that its note names. Unless the quantity names an element, that atom can be of another element from one member to the next, as the one that binds comes first. Outside metals each face has its own zero, its vacuum level, so a change of binding energy between faces includes that of their potentials, and spectra wouldn't show it as it stands. Members can differ in their site and coverage, and their own records have the known errors."], "members": [{"member": "bare Ru(0001)", "note": "1s of C in Ta(NtBu)(NEt2)3, bonded to 2 H, N and C; its sort is unchecked against measurements", "r²SCAN": 285.52, "RPBE": 285.48, "PBEsol": 285.48}, {"member": "bare Mo(110)", "note": "1s of C in Ta(NtBu)(NEt2)3, bonded to 3 H and C, and to Mo of the surface; its sort is unchecked against measurements", "r²SCAN": 284.58, "RPBE": 284.58, "PBEsol": 284.57}]}, {"quantity": "shift from free Ta(NtBu)(NEt2)3's C bonded to 2 H, N and C, in eV", "methods_and_checks": ["Plane-wave PAW DFT in VASP 6.6.1, as the difference of total energies with and without a core hole, corrected on a surface for the hole's periodic images. Each functional takes the same structure, which r²SCAN+rVV10 in our DFT code relaxed, mostly from a learned potential's proposal. Each element's binding energies are tied to one measured line, so the functionals' agreement on their size shows little, and it's their changes between members that test them. The runs have a frozen core, and on our test molecules r²SCAN's 2p shifts of Al, Si, P and S were on average 6 to 7% larger than all-electron PySCF's, by up to 0.6 eV, and some metals' were off by as large a share or more. A small shift whose initial- and final-state parts nearly cancel can be off by a larger one. A member with unlike atoms of an element gives the sort that its note names. Unless the quantity names an element, that atom can be of another element from one member to the next, as the one that binds comes first. Outside metals each face has its own zero, its vacuum level, so a change of binding energy between faces includes that of their potentials, and spectra wouldn't show it as it stands. Members can differ in their site and coverage, and their own records have the known errors."], "members": [{"member": "bare Ru(0001)", "note": "1s of C in Ta(NtBu)(NEt2)3, bonded to 2 H, N and C; counted from free Ta(NtBu)(NEt2)3's C bonded to 2 H, N and C (the mean of 6 such atoms, at 290.82 eV in r²SCAN, which lie from 290.63 to 291.03); its sort is unchecked against measurements", "r²SCAN": -0.25, "RPBE": -0.38, "PBEsol": -0.18}, {"member": "bare Mo(110)", "note": "1s of C in Ta(NtBu)(NEt2)3, bonded to 2 H, N and C; counted from free Ta(NtBu)(NEt2)3's C bonded to 2 H, N and C (the mean of 6 such atoms, at 290.82 eV in r²SCAN, which lie from 290.63 to 291.03); its sort is unchecked against measurements", "r²SCAN": -0.72, "RPBE": -0.86, "PBEsol": -0.67}, {"member": "β-Si₃N₄(0001) with 6.0 NH₂ and 6.0 NH per nm²", "note": "1s of C in Ta(NtBu)(NEt2)3 (which has no bond to the surface), bonded to 2 H, N and C; the mean of 1 at -1.39 and 5 at -0.57 in r²SCAN; counted from free Ta(NtBu)(NEt2)3's C bonded to 2 H, N and C (the mean of 6 such atoms, at 290.82 eV in r²SCAN, which lie from 290.63 to 291.03); its sort is unchecked against measurements", "r²SCAN": -0.71, "HSE06": -0.71, "PBEsol": -0.75}], "agreement": {"margin": 0.1, "all methods": {"on_each_member's_sign": {"agree": 3, "disagree": 0}, "on_each_pair's_order": {"agree": 2, "disagree": 0, "too_close_to_tell": 1}}, "PBEsol against r²SCAN": {"on_each_member's_sign": {"agree": 3, "disagree": 0}, "on_each_pair's_order": {"agree": 2, "disagree": 0, "too_close_to_tell": 1}, "mean_difference": 0.0267, "mean_absolute_difference_as_percent_of_the_mean_size": 9.5, "mean_absolute_difference_in_changes_between_members_as_percent_of_their_mean_size": 23.4}, "RPBE against r²SCAN": {"on_each_member's_sign": {"agree": 2, "disagree": 0}, "on_each_pair's_order": {"agree": 1, "disagree": 0}, "mean_difference": -0.135, "mean_absolute_difference_as_percent_of_the_mean_size": 27.8, "mean_absolute_difference_in_changes_between_members_as_percent_of_their_mean_size": 2.1}}}, {"quantity": "shift from free Ta(NtBu)(NEt2)3's N bonded to 2 C and Ta, in eV", "methods_and_checks": ["Plane-wave PAW DFT in VASP 6.6.1, as the difference of total energies with and without a core hole, corrected on a surface for the hole's periodic images. Each functional takes the same structure, which r²SCAN+rVV10 in our DFT code relaxed, mostly from a learned potential's proposal. Each element's binding energies are tied to one measured line, so the functionals' agreement on their size shows little, and it's their changes between members that test them. The runs have a frozen core, and on our test molecules r²SCAN's 2p shifts of Al, Si, P and S were on average 6 to 7% larger than all-electron PySCF's, by up to 0.6 eV, and some metals' were off by as large a share or more. A small shift whose initial- and final-state parts nearly cancel can be off by a larger one. A member with unlike atoms of an element gives the sort that its note names. Unless the quantity names an element, that atom can be of another element from one member to the next, as the one that binds comes first. Outside metals each face has its own zero, its vacuum level, so a change of binding energy between faces includes that of their potentials, and spectra wouldn't show it as it stands. Members can differ in their site and coverage, and their own records have the known errors."], "members": [{"member": "bare Ru(0001)", "note": "1s of N in Ta(NtBu)(NEt2)3, bonded to 2 C and Ta, and to Ru of the surface; counted from free Ta(NtBu)(NEt2)3's N bonded to 2 C and Ta; its sort is unchecked against measurements", "r²SCAN": 0.27, "RPBE": 0.21, "PBEsol": 0.42}, {"member": "bare Mo(110)", "note": "1s of N in Ta(NtBu)(NEt2)3, bonded to 2 C and Ta, and to Mo of the surface; counted from free Ta(NtBu)(NEt2)3's N bonded to 2 C and Ta; its sort is unchecked against measurements", "r²SCAN": 0.02, "RPBE": -0.05, "PBEsol": 0.16}, {"member": "β-Si₃N₄(0001) with 6.0 NH₂ and 6.0 NH per nm²", "note": "1s of N in Ta(NtBu)(NEt2)3 (which has no bond to the surface), bonded to 2 C and Ta; counted from free Ta(NtBu)(NEt2)3's N bonded to 2 C and Ta; its sort is unchecked against measurements", "r²SCAN": -0.77, "HSE06": -0.76, "PBEsol": -0.8}], "agreement": {"margin": 0.1, "all methods": {"on_each_member's_sign": {"agree": 2, "disagree": 0, "too_close_to_tell": 1}, "on_each_pair's_order": {"agree": 3, "disagree": 0}}, "PBEsol against r²SCAN": {"on_each_member's_sign": {"agree": 2, "disagree": 0, "too_close_to_tell": 1}, "on_each_pair's_order": {"agree": 3, "disagree": 0}, "mean_difference": 0.0867, "mean_absolute_difference_as_percent_of_the_mean_size": 30.2, "mean_absolute_difference_in_changes_between_members_as_percent_of_their_mean_size": 17.3}, "RPBE against r²SCAN": {"on_each_member's_sign": {"agree": 1, "disagree": 0, "too_close_to_tell": 1}, "on_each_pair's_order": {"agree": 1, "disagree": 0}, "mean_difference": -0.065, "mean_absolute_difference_as_percent_of_the_mean_size": 44.8, "mean_absolute_difference_in_changes_between_members_as_percent_of_their_mean_size": 4.0}}}, {"quantity": "shift from free Ta(NtBu)(NEt2)3's C bonded to N and 3 C, in eV", "methods_and_checks": ["Plane-wave PAW DFT in VASP 6.6.1, as the difference of total energies with and without a core hole, corrected on a surface for the hole's periodic images. Each functional takes the same structure, which r²SCAN+rVV10 in our DFT code relaxed, mostly from a learned potential's proposal. Each element's binding energies are tied to one measured line, so the functionals' agreement on their size shows little, and it's their changes between members that test them. The runs have a frozen core, and on our test molecules r²SCAN's 2p shifts of Al, Si, P and S were on average 6 to 7% larger than all-electron PySCF's, by up to 0.6 eV, and some metals' were off by as large a share or more. A small shift whose initial- and final-state parts nearly cancel can be off by a larger one. A member with unlike atoms of an element gives the sort that its note names. Unless the quantity names an element, that atom can be of another element from one member to the next, as the one that binds comes first. Outside metals each face has its own zero, its vacuum level, so a change of binding energy between faces includes that of their potentials, and spectra wouldn't show it as it stands. Members can differ in their site and coverage, and their own records have the known errors."], "members": [{"member": "bare Ru(0001)", "note": "1s of C in Ta(NtBu)(NEt2)3, bonded to N and 3 C; counted from free Ta(NtBu)(NEt2)3's C bonded to N and 3 C; its sort is unchecked against measurements", "r²SCAN": 0.28, "RPBE": 0.15, "PBEsol": 0.32}, {"member": "bare Mo(110)", "note": "1s of C in Ta(NtBu)(NEt2)3, bonded to N and 3 C; counted from free Ta(NtBu)(NEt2)3's C bonded to N and 3 C; its sort is unchecked against measurements", "r²SCAN": 0.08, "RPBE": -0.06, "PBEsol": 0.11}, {"member": "β-Si₃N₄(0001) with 6.0 NH₂ and 6.0 NH per nm²", "note": "1s of C in Ta(NtBu)(NEt2)3 (which has no bond to the surface), bonded to N and 3 C; counted from free Ta(NtBu)(NEt2)3's C bonded to N and 3 C; its sort is unchecked against measurements", "r²SCAN": -0.74, "HSE06": -0.74, "PBEsol": -0.77}], "agreement": {"margin": 0.1, "all methods": {"on_each_member's_sign": {"agree": 2, "disagree": 0, "too_close_to_tell": 1}, "on_each_pair's_order": {"agree": 3, "disagree": 0}}, "PBEsol against r²SCAN": {"on_each_member's_sign": {"agree": 2, "disagree": 0, "too_close_to_tell": 1}, "on_each_pair's_order": {"agree": 3, "disagree": 0}, "mean_difference": 0.0133, "mean_absolute_difference_as_percent_of_the_mean_size": 9.1, "mean_absolute_difference_in_changes_between_members_as_percent_of_their_mean_size": 6.9}, "RPBE against r²SCAN": {"on_each_member's_sign": {"agree": 1, "disagree": 0, "too_close_to_tell": 1}, "on_each_pair's_order": {"agree": 1, "disagree": 0}, "mean_difference": -0.135, "mean_absolute_difference_as_percent_of_the_mean_size": 75.0, "mean_absolute_difference_in_changes_between_members_as_percent_of_their_mean_size": 5.0}}}, {"quantity": "shift from free Ta(NtBu)(NEt2)3's C bonded to 3 H and C, in eV", "methods_and_checks": ["Plane-wave PAW DFT in VASP 6.6.1, as the difference of total energies with and without a core hole, corrected on a surface for the hole's periodic images. Each functional takes the same structure, which r²SCAN+rVV10 in our DFT code relaxed, mostly from a learned potential's proposal. Each element's binding energies are tied to one measured line, so the functionals' agreement on their size shows little, and it's their changes between members that test them. The runs have a frozen core, and on our test molecules r²SCAN's 2p shifts of Al, Si, P and S were on average 6 to 7% larger than all-electron PySCF's, by up to 0.6 eV, and some metals' were off by as large a share or more. A small shift whose initial- and final-state parts nearly cancel can be off by a larger one. A member with unlike atoms of an element gives the sort that its note names. Unless the quantity names an element, that atom can be of another element from one member to the next, as the one that binds comes first. Outside metals each face has its own zero, its vacuum level, so a change of binding energy between faces includes that of their potentials, and spectra wouldn't show it as it stands. Members can differ in their site and coverage, and their own records have the known errors."], "members": [{"member": "bare Ru(0001)", "note": "1s of C in Ta(NtBu)(NEt2)3, bonded to 3 H and C; counted from free Ta(NtBu)(NEt2)3's C bonded to 3 H and C (the one at 289.69 eV in r²SCAN, 1.53 Å from its heavy neighbour); its own record has a doubt; its sort is unchecked against measurements. Of its like atoms that share a line, only the one with the hole gives the shift. They differ in the gas, so a step to another member can include a change of atom.", "r²SCAN": 0.51, "RPBE": 0.37, "PBEsol": 0.53}, {"member": "bare Mo(110)", "note": "1s of C in Ta(NtBu)(NEt2)3, bonded to 3 H and C, and to Mo of the surface; counted from free Ta(NtBu)(NEt2)3's C bonded to 3 H and C (the mean of 6 such atoms, at 290.05 eV in r²SCAN, which lie from 289.90 to 290.23); its sort is unchecked against measurements", "r²SCAN": -0.83, "RPBE": -0.97, "PBEsol": -0.75}, {"member": "β-Si₃N₄(0001) with 6.0 NH₂ and 6.0 NH per nm²", "note": "1s of C in Ta(NtBu)(NEt2)3 (which has no bond to the surface), bonded to 3 H and C; counted from free Ta(NtBu)(NEt2)3's C bonded to 3 H and C (the mean of 6 such atoms, at 290.05 eV in r²SCAN, which lie from 289.90 to 290.23); its sort is unchecked against measurements. Of its like atoms that share a line, only the one with the hole gives the shift. They differ in the gas, so a step to another member can include a change of atom.", "r²SCAN": -0.92, "HSE06": -0.91, "PBEsol": -0.96}], "agreement": {"margin": 0.1, "all methods": {"on_each_member's_sign": {"agree": 3, "disagree": 0}, "on_each_pair's_order": {"agree": 2, "disagree": 0, "too_close_to_tell": 1}}, "PBEsol against r²SCAN": {"on_each_member's_sign": {"agree": 3, "disagree": 0}, "on_each_pair's_order": {"agree": 2, "disagree": 0, "too_close_to_tell": 1}, "mean_difference": 0.02, "mean_absolute_difference_as_percent_of_the_mean_size": 6.2, "mean_absolute_difference_in_changes_between_members_as_percent_of_their_mean_size": 8.4}, "RPBE against r²SCAN": {"on_each_member's_sign": {"agree": 2, "disagree": 0}, "on_each_pair's_order": {"agree": 1, "disagree": 0}, "mean_difference": -0.14, "mean_absolute_difference_as_percent_of_the_mean_size": 20.9, "mean_absolute_difference_in_changes_between_members_as_percent_of_their_mean_size": 0.0}}}, {"quantity": "shift from the substrate's own line, of a surface atom that the species has changed, in eV", "methods_and_checks": ["Plane-wave PAW DFT in VASP 6.6.1, as the difference of total energies with and without a core hole, corrected on a surface for the hole's periodic images. Each functional takes the same structure, which r²SCAN+rVV10 in our DFT code relaxed, mostly from a learned potential's proposal. Each element's binding energies are tied to one measured line, so the functionals' agreement on their size shows little, and it's their changes between members that test them. The runs have a frozen core, and on our test molecules r²SCAN's 2p shifts of Al, Si, P and S were on average 6 to 7% larger than all-electron PySCF's, by up to 0.6 eV, and some metals' were off by as large a share or more. A small shift whose initial- and final-state parts nearly cancel can be off by a larger one. A member with unlike atoms of an element gives the sort that its note names. Unless the quantity names an element, that atom can be of another element from one member to the next, as the one that binds comes first. Outside metals each face has its own zero, its vacuum level, so a change of binding energy between faces includes that of their potentials, and spectra wouldn't show it as it stands. Members can differ in their site and coverage, and their own records have the known errors."], "members": [{"member": "bare Ru(0001)", "note": "3d5/2 of surface Ru bonded to 9 Ru, and to N of the species; its sort is unchecked against measurements", "r²SCAN": -0.2, "RPBE": -0.19, "PBEsol": -0.16}, {"member": "bare Mo(110)", "note": "3d5/2 of surface Mo bonded to 10 Mo, and to N of the species; its sort is unchecked against measurements", "r²SCAN": -0.06, "RPBE": -0.08, "PBEsol": -0.07}], "agreement": {"margin": 0.1, "all methods": {"on_each_member's_sign": {"agree": 1, "disagree": 0, "too_close_to_tell": 1}, "on_each_pair's_order": {"agree": 0, "disagree": 0, "too_close_to_tell": 1}}, "RPBE against r²SCAN": {"on_each_member's_sign": {"agree": 1, "disagree": 0, "too_close_to_tell": 1}, "on_each_pair's_order": {"agree": 1, "disagree": 0}, "mean_difference": -0.005, "mean_absolute_difference_as_percent_of_the_mean_size": 11.5, "mean_absolute_difference_in_changes_between_members_as_percent_of_their_mean_size": 21.4}, "PBEsol against r²SCAN": {"on_each_member's_sign": {"agree": 1, "disagree": 0, "too_close_to_tell": 1}, "on_each_pair's_order": {"agree": 0, "disagree": 0, "too_close_to_tell": 1}, "mean_difference": 0.015, "mean_absolute_difference_as_percent_of_the_mean_size": 19.2, "mean_absolute_difference_in_changes_between_members_as_percent_of_their_mean_size": 35.7}}}]}